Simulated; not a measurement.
{"formula": "ErB2C2", "space_group": "P4/mbm", "property": "surface energy and work function", "of": {"face": "(1 0 1)", "termination": "half a plane of Er, with BC at 0.44 Å beneath it as cut"}, "method": {"name": "r²SCAN on a slab", "program": "our DFT code", "known_error": "In our r²SCAN tests, work functions were 0.2 eV too low on average and up to 0.7 (37 faces of 16 crystals), and five elements' mean surface energies within 21% of measurement; compounds' are untested."}, "notes": ["The surface stress is rough: in our test on one face of a metal, it went from 0.8 to 1.9 N/m with the mesh and the thickness.", "The cut leaves half of one plane on each side, and a face that ends in a whole plane can have very different values.", "The cut breaks 23.6 Er–B (2.71 Å), 23.6 Er–C (2.65 Å), 5.9 B–C (1.59 Å) and 3.0 B–B (2.05 Å) bonds per nm², for the two new faces together.", "The slab is bare and stoichiometric. A learned potential (PET-OMat) chose its cut and starting positions, from which r²SCAN relaxed it. A reconstruction may have been missed, and no other thickness was tried.", "The remaining notes are on the crystal's structure and ground state.", "Er is calculated as trivalent, with its 4f electrons held in the core, so their moment and levels are left out. Its PAW file is pslibrary's, regenerated with an added f projector that was set by agreement with VASP."], "structure": {"cell": {"a": 5.317, "c": 3.503}, "sites": [["Er", "2a", 0, 0, 0], ["B", "4h", 0.136, 0.636, 0.5], ["C", "4h", 0.3375, 0.8375, 0.5]], "relaxed_in": "r²SCAN", "starting_structure": "a measured one from the Crystallography Open Database", "slab": {"atoms": 80, "thickness_A": 11.7, "surface_cell": {"a": 6.37, "b": 10.63, "gamma": 90.0}}}, "values": {"surface_energy_J_per_m2": 1.97, "work_function_eV": 2.95, "tensile_surface_stress_averaged_over_directions_N_per_m": 1.6, "outer_atoms_move_out_from_slab_middle_A": {"Er": -0.2}}, "ground_state": {"method": "r²SCAN", "program": "our DFT code", "energy_above_hull_meV_per_atom": 0, "magnetic_order_without_4f_moments": "none"}, "notes_on_the_results": {"notes": ["Another cut of this face gives 1.96 J/m², as the mean of its two sides."]}, "run_times": {"this_property": ["The learned potential PET-OMat, first guess at the structure, which DFT may not use (10 atoms): 9 s on 4 vCPUs (AMD EPYC).", "The learned potential PET-OMat, screening and relaxations of candidate slabs, 3 runs (at most 112 atoms): from 90 s (1 face) to 5.7 min (12 faces) on 16 vCPUs (AMD EPYC), summing to 9.1 min.", "Our DFT code, r²SCAN relaxation in a fixed cell, 6 runs (cell with vacuum): from 16 s (30 atoms, 49 k-points, 5 steps) to 2.8 min (80 atoms, 24 k-points, 8 steps) on 16 vCPUs (Intel Xeon), summing to 6.8 min.", "Our DFT code, r²SCAN single point, 12 runs: from 6 s (10 atoms, 2,299 k-points) to 2.6 min (80 atoms, 54 k-points, cell with vacuum) on 16 vCPUs, summing to 9.8 min.", "Together these used 6.9 vCPU-hours.", "These runs were for 6 cuts of its faces together."]}}